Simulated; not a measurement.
{"formula": "CeSn3", "space_group": "Pm-3m", "property": "the elastic constants, and the bulk, shear and Young's moduli", "method": {"name": "small strains, starting from the crystal as relaxed in MS2", "program": "VASP 6.6.1", "run_in": "MS2", "as_run": ["VASP strained the relaxed crystal, in MS2."], "in_general": "The cell is strained slightly along each independent direction, its atoms are relaxed, and the elastic constants are read from the stresses, in the ground state's own method and magnetic order. The moduli are Hill's means for a dense polycrystal at 0 K. They say how a perfect crystal gives at first, and nothing of when it yields or breaks. Our DFT code, VASP or ABINIT gives the forces and stresses, and our own scripts fit the constants to them. Outside our DFT code they also relax the atoms, and they correct VASP's stress for its cutoff."}, "notes": ["VASP strained the relaxed crystal, in MS2."], "caution": "Some of these results are doubtful; see the notes after them.", "structure": {"cell": {"a": 4.705}, "sites": [["Ce", "1a", 0, 0, 0], ["Sn", "3c", 0, 0.5, 0.5]], "relaxed_in": "MS2", "starting_structure": "a measured one from the Crystallography Open Database"}, "values": {"bulk_modulus_in_GPa": null, "shear_modulus_in_GPa": null, "Young's_modulus_in_GPa": null}, "notes_on_the_results": {"notes": ["Stiffness: no reliable result. A strained cell lies 1.7 meV per atom lower than it would if its stress were linear in the strain, so the stresses give no reliable elastic constants. That can happen where a strain lets an open shell's orbitals or spins settle into another state, or where the crystal is near an instability.", "A linear fit to the stresses all the same gives, in GPa, C₁₁ = 81.1, C₁₂ = 56.5, C₄₄ = 40.2 (atoms relaxed under strains of about 2%). Hill's mean of those gives a bulk modulus of 64.7 GPa and a shear modulus of 25.1 GPa. These numbers may be far off, and don't count as results."]}, "run_times": {"this_calculation": ["The learned potential PET-OMat, finite-difference Hessian to precondition DFT's relaxation, 3 runs (8 atoms): 1 s each on 4 vCPUs (AMD EPYC), summing to 3 s.", "VASP, MS2 relaxation in a fixed cell for the elastic constants, 2 runs (8 atoms, 10×10×10 k-mesh, spin-polarised, 1 step): 26 to 38 min each on 32 vCPUs.", "VASP, MS2 relaxation in a fixed cell for the elastic constants (8 atoms, 10×10×10 k-mesh, spin-polarised, 1 step): 23 min on 16 vCPUs (AMD EPYC).", "Together these used 40 vCPU-hours."]}}